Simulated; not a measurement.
{"formula": "Sr3SnS4", "space_group": "I4/mmm", "property": "electronic permittivity and Born charges", "method": {"name": "HSE06 perturbation theory, with the ions held, on the structure from r²SCAN+rVV10", "program": "dft", "known_error": "In our tests of HSE06 on 19 crystals without moments, the electronic permittivity was typically 2% from the measured one, and at worst 35% too low."}, "notes": ["The indices and the reflectance, at normal incidence, hold well below the gap and above the vibrations, and the polarisability is by Clausius and Mossotti's relation. A single permittivity is a mean over directions, and the single index and the reflectance follow from the mean electronic permittivity. The principal indices are listed lowest first, and the birefringence is their spread.", "Tensors have x along a and y in the plane of a and b, and a Born tensor is that of the atom at its site's listed position, with a row for each direction of the field. An element's sites are numbered in the structure's order.", "The values leave out spin–orbit coupling.", "The remaining notes are on the crystal's structure and ground state.", "The gap in r²SCAN+rVV10 is typically 20 to 30% too narrow, by our tests.", "With spin–orbit coupling a gap in r²SCAN+rVV10 is usually too narrow, so it needn't be nearer the real one than the gap without."], "caution": "Some of these results are doubtful; see the notes after them.", "values": {"electronic_permittivity": 7.05, "refractive_index": 2.66, "principal_refractive_indices": [2.348, 2.796, 2.796], "birefringence": 0.448, "reflectance_below_the_gap": 0.205, "electronic_polarisability_Å3_per_formula_unit": 33.9, "electronic_permittivity_tensor": [[7.82, 0, 0], [0, 7.82, 0], [0, 0, 5.51]], "born_charges_e": [{"site": "Sr1", "mean": 2.36, "tensor": [[2.22, 0, 0], [0, 2.22, 0], [0, 0, 2.64]]}, {"site": "Sr2", "mean": 2.27, "tensor": [[2.27, 0, 0], [0, 2.27, 0], [0, 0, 2.25]]}, {"site": "Sn", "mean": 4.68, "tensor": [[5.11, 0, 0], [0, 5.11, 0], [0, 0, 3.81]]}, {"site": "S1", "mean": -3.26, "tensor": [[-5.62, 0, 0], [0, -1.98, 0], [0, 0, -2.17]]}, {"site": "S2", "mean": -2.53, "tensor": [[-2.14, 0, 0], [0, -2.14, 0], [0, 0, -3.31]]}]}, "structure": {"cell": {"a": 5.963, "c": 11.948}, "sites": [["Sr", "2a", 0, 0, 0], ["Sr", "4d", 0, 0.5, 0.25], ["Sn", "2b", 0, 0, 0.5], ["S", "4c", 0, 0.5, 0], ["S", "4e", 0, 0, 0.2518]], "relaxed_in": "r²SCAN+rVV10", "starting_structure": "a calculated one from the Alexandria database"}, "ground_state": {"method": "r²SCAN+rVV10", "program": "dft", "energy_above_hull_meV_per_atom": 32, "magnetic_order": "none"}, "notes_on_the_results": {"notes": ["Where the gap without exact exchange is narrow or closed, as it is here, HSE06's electronic permittivity can be far off.", "The structure's stability wasn't tested in HSE06. In r²SCAN+rVV10 a vibration at Γ is imaginary, at 133i cm⁻¹."]}, "run_times": {"this_property": ["HSE06 single point (8 atoms, 36 k-points): 9 s on 16 vCPUs (Intel Xeon).", "HSE06 DFPT permittivity and Born charges with their ground state (8 atoms, 36 k-points, 1,568-point non-uniform k-mesh for the field's response in a reduced basis, 2×2×2 k-mesh for the exact exchange in that response): 15 min on 32 vCPUs (Intel Xeon).", "Together these used 8.3 vCPU-hours."]}}